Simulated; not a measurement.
{"formula": "Ba2GaTaO6", "space_group": "Fm-3m", "property": "phonon spectrum", "method": {"name": "harmonic phonons by finite displacements in r²SCAN", "program": "The DFT code for the forces and phonopy 4.13 for the interpolation, with our own scripts for the force constants and sums", "known_error": "In our tests of r²SCAN on insulators without moments, the highest optical frequency at Γ, without any longitudinal shift, was typically 1.3% from the measured one (91 crystals) and the entropy at 298 K 1.2% (62), with nine in ten within about 6 and 4%, but one soft polar mode was 30% too low."}, "notes": ["The force constants are from frozen waves at 8 distinct wavevectors, on a superlattice that is at least 22 Å across.", "The LO–TO splitting is from Born charges and ε∞ found by perturbation theory with r²SCAN.", "The sums over the modes are given whether or not the crystal survives to each temperature, and leave out anharmonicity and thermal expansion.", "An instability between the calculated wavevectors could be missed, as could a weak one to a uniform strain.", "The Debye temperature is that of a Debye spectrum with the same mean frequency, and can lie far from the usual one, which rests on the sound waves.", "The dispersion's lines are in the reciprocal axes of the conventional cell, and run from Γ up to the wave that doubles the primitive cell. At ζ = 0 the longitudinal modes have their shift for that direction.", "The values leave out spin–orbit coupling.", "The remaining notes are on the crystal's structure and ground state.", "In a wide-gap oxide of Ti, V, Nb, Ta, Mo or W, the gap in r²SCAN is typically 0 to 15% below the measured edge of absorption, by our tests.", "With spin–orbit coupling a gap in r²SCAN is usually too narrow, so it needn't be nearer the real one than the gap without."], "values": {"has_imaginary_modes": false, "highest_frequency_cm-1": 789, "optical_frequencies_at_gamma_cm-1": [132, 132, 132, 148, 148, 148, 175, 175, 175, 214, 214, 214, 273, 273, 273, 294, 294, 294, 425, 425, 425, 487, 487, 545, 545, 545, 789], "frequencies_at_zone_boundary_cm-1": {"L": [87, 87, 104, 108, 108, 118, 165, 165, 186, 196, 196, 230, 241, 251, 269, 269, 271, 271, 359, 359, 392, 392, 434, 434, 450, 470, 573, 573, 715, 765], "X": [96, 96, 107, 108, 108, 136, 136, 139, 157, 198, 202, 223, 223, 277, 277, 316, 316, 329, 363, 363, 366, 366, 438, 469, 496, 529, 529, 538, 692, 759]}, "dispersion_cm-1": {"(ζ, 0, 0)": {"ζ = 0": [0, 0, 0, 132, 132, 132, 148, 148, 150, 175, 175, 175, 214, 214, 255, 273, 273, 294, 294, 294, 425, 425, 425, 460, 487, 487, 545, 545, 672, 789], "ζ = 1/2": [70, 70, 108, 118, 118, 120, 145, 145, 174, 187, 207, 207, 209, 240, 240, 297, 297, 313, 315, 315, 409, 409, 438, 448, 492, 518, 538, 538, 684, 777], "ζ = 1": [96, 96, 107, 108, 108, 136, 136, 139, 157, 198, 202, 223, 223, 277, 277, 316, 316, 329, 363, 363, 366, 366, 438, 469, 496, 529, 529, 538, 692, 759]}, "(ζ, ζ, 0)": {"ζ = 0": [0, 0, 0, 132, 132, 132, 148, 148, 150, 175, 175, 175, 214, 214, 255, 273, 273, 294, 294, 294, 425, 425, 425, 460, 487, 487, 545, 545, 672, 789], "ζ = 1/2": [75, 87, 107, 108, 121, 128, 143, 165, 172, 194, 205, 226, 229, 258, 262, 268, 307, 321, 322, 347, 388, 405, 431, 449, 455, 511, 534, 573, 705, 766], "ζ = 1": [96, 96, 107, 108, 108, 136, 136, 139, 157, 198, 202, 223, 223, 277, 277, 316, 316, 329, 363, 363, 366, 366, 438, 469, 496, 529, 529, 538, 692, 759]}, "(ζ, ζ, ζ)": {"ζ = 0": [0, 0, 0, 132, 132, 132, 148, 148, 150, 175, 175, 175, 214, 214, 255, 273, 273, 294, 294, 294, 425, 425, 425, 460, 487, 487, 545, 545, 672, 789], "ζ = 1/4": [54, 54, 105, 117, 124, 124, 145, 156, 156, 192, 192, 199, 234, 234, 251, 274, 274, 282, 321, 321, 416, 416, 437, 458, 458, 467, 562, 562, 690, 780], "ζ = 1/2": [87, 87, 104, 108, 108, 118, 165, 165, 186, 196, 196, 230, 241, 251, 269, 269, 271, 271, 359, 359, 392, 392, 434, 434, 450, 470, 573, 573, 715, 765]}}, "density_of_states": {"bin_width_cm-1": 40, "percent_of_modes": [0, 2, 14, 10, 9, 9, 7, 9, 7, 5, 4, 8, 3, 5, 2, 0, 0, 3, 1, 2]}, "mean_frequency_cm-1": 308, "mean_frequency_by_element_cm-1": {"Ba": 123, "Ga": 208, "Ta": 185, "O": 408}, "debye_temperature_of_the_mean_frequency_K": 592, "widest_gap_cm-1": 99, "branch_groups": [{"branches": 28, "range_cm-1": [0, 573], "kinetic_energy_percent": {"O": 57, "Ba": 21, "Ga": 11, "Ta": 11}}, {"branches": 1, "range_cm-1": [672, 715], "kinetic_energy_percent": {"O": 96}}, {"branches": 1, "range_cm-1": [753, 789], "kinetic_energy_percent": {"O": 99}}], "zero_point_energy_meV_per_atom": 57.4, "vibrational_free_energy_meV_per_atom": {"50 K": 57, "100 K": 55, "200 K": 45, "298 K": 26, "600 K": -70, "1000 K": -255}, "vibrational_entropy_J_per_K_mol_atoms": {"50 K": 1.4, "100 K": 5.7, "200 K": 14.8, "298 K": 22.3, "600 K": 37.8, "1000 K": 50.0}, "isochoric_heat_capacity_J_per_K_mol_atoms": {"50 K": 3.5, "100 K": 9.4, "200 K": 16.8, "298 K": 20.3, "600 K": 23.5, "1000 K": 24.4}, "isochoric_specific_heat_at_298_K_J_per_g_K": 0.326, "mean_on_site_force_constant_N_per_m": {"Ba": 138, "Ga": 200, "Ta": 482, "O": 180}, "rms_displacement_along_one_axis_at_298_K_Å": {"Ba": 0.069, "Ga": 0.062, "Ta": 0.052, "O": 0.075}, "rms_displacement_along_one_axis_at_0_K_Å": {"Ba": 0.033, "Ga": 0.036, "Ta": 0.026, "O": 0.055}}, "structure": {"cell": {"a": 8.062}, "sites": [["Ba", "8c", 0.25, 0.25, 0.25], ["Ga", "4a", 0, 0, 0], ["Ta", "4b", 0.5, 0.5, 0.5], ["O", "24e", 0.2518, 0, 0]], "relaxed_in": "r²SCAN", "starting_structure": "a calculated one from the Alexandria database"}, "ground_state": {"method": "r²SCAN", "program": "dft", "energy_above_hull_meV_per_atom": 0, "magnetic_order": "none"}, "notes_on_the_results": {"notes": ["The optical frequencies at Γ are without the shift of the longitudinal modes, which takes none above the highest.", "The zone's boundary is listed only where a wave doubles the cell. The softest mode there has 62% of its kinetic energy on Ba and 30% on Ta, and moves the atoms mostly across the wavevector. Ba moves furthest."]}, "run_times": {"this_property": ["r²SCAN single point, 13 runs: from 6 s (10 atoms, 4×4×4 k-mesh) to 28 s (20 atoms, 32 k-points) on 4 vCPUs (AMD EPYC), summing to 3.6 min.", "r²SCAN single point, 25 runs (40 atoms, 16 k-points): 10 to 16 s each on 16 vCPUs (AMD EPYC), summing to 5.4 min.", "r²SCAN DFPT permittivity and Born charges with their ground state (10 atoms, 4×4×4 k-mesh, further k-points of its own for the field's response): 12 s on 4 vCPUs (AMD EPYC).", "phonopy, phonon spectrum and thermal properties from given force constants (10 atoms): 3 s on 4 vCPUs (AMD EPYC).", "phonopy, phonon density of states from given force constants (10 atoms): 5 s on 4 vCPUs (AMD EPYC).", "phonopy, phonon dispersion from given force constants (10 atoms): 2 s on 4 vCPUs (AMD EPYC).", "Together these used 1.7 vCPU-hours."]}}